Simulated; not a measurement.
{"formula": "Cs5NbS4F2", "space_group": "Amm2", "property": "relaxed structure and formation energy", "method": {"name": "r²SCAN+rVV10", "program": "dft"}, "notes": ["A learned potential took the relaxation's first steps, and DFT finished it. No distortion of lower symmetry was looked for, except any that an order of spins or orbitals brings, so the crystal may be unstable against one.", "The hull is built from a list of measured and predicted phases of these elements, in the same method. Most of those were relaxed by a learned potential and then loosely by DFT, which in a few left the potential's cell as it was.", "In our tests the cohesive energies of 22 transition metals missed by 0.4 eV per atom on average, and a compound carries its elements' errors in proportion.", "A label such as Cs1 counts that element's sites, in the structure's order.", "The formation energy is relative to bcc Cs, bcc Nb, orthorhombic S₈ and F₂ molecules.", "Our list of phases has no other structure of this formula, so none was compared.", "The gap in r²SCAN+rVV10 is typically 20 to 30% too narrow, by our tests."], "structure": {"cell": {"a": 8.964, "b": 12.345, "c": 7.742}, "sites": [["Cs", "2a", 0, 0, 0], ["Cs", "8f", 0.2286, 0.1982, 0.3983], ["Nb", "2b", 0.5, 0, 0.8957], ["S", "4c", 0.291, 0, 0.726], ["S", "4e", 0.5, 0.1465, 0.0741], ["F", "4d", 0, 0.2121, 0.1341]], "relaxed_in": "r²SCAN+rVV10", "before_relaxation": {"source": "a calculated one from the Alexandria database", "space_group": "Amm2", "cell": {"a": 9.027, "b": 12.994, "c": 7.858}, "sites": [["Cs", "2a", 0, 0, 0], ["Cs", "8f", 0.2326, 0.1996, 0.4083], ["Nb", "2b", 0.5, 0, 0.8952], ["S", "4c", 0.2921, 0, 0.7252], ["S", "4e", 0.5, 0.1407, 0.0723], ["F", "4d", 0, 0.2043, 0.1423]]}}, "values": {"formation_energy_eV_per_atom": -1.916, "energy_above_hull_meV_per_atom": 72, "cohesive_energy_eV_per_atom": 3.98, "band_gap_eV": 3.1, "gap_is_direct": true, "least_direct_gap_eV": 3.1, "density_g_per_cm3": 3.58, "volume_Å3_per_atom": 35.7, "magnetic_order": "none", "dimensions_of_bonding": 3, "is_polar": true, "nearest_neighbours_Å": {"Nb–S": 2.28, "Cs–F": 2.82}, "neighbours": {"Cs1": "2 F at 2.82 Å (137° apart) and 2 S at 3.36 Å [CsF₂S₂, with angles of 102, 103 and 137°]", "Cs2": "2 F at 2.90 and 2.96 Å (86° apart) and 4 S at 3.38 to 4.00 Å", "Nb": "4 S (2 at 2.28 and 2 at 2.29 Å) [NbS₄ tetrahedron]", "S1": "1 Nb at 2.29 Å and 5 Cs (1 at 3.36, 2 at 3.57 and 2 at 4.00 Å)", "S2": "1 Nb at 2.28 Å and 4 Cs (2 at 3.38 and 2 at 3.55 Å)", "F": "5 Cs (1 at 2.82, 2 at 2.90 and 2 at 2.96 Å)"}, "lowest_mixture_of_other_formulas": [{"formula": "Cs3NbS4", "space_group": "Pnma", "share_of_atoms": 0.667, "formation_energy_eV_per_atom": -1.522, "structure_is_from": "Alexandria"}, {"formula": "CsF", "space_group": "Fm-3m", "share_of_atoms": 0.333, "formation_energy_eV_per_atom": -2.919, "structure_is_from": "the Materials Project"}], "energy_above_that_mixture_meV_per_atom": 72}, "notes_on_the_results": {"notes": ["The relaxed crystal is itself among the listed phases, one from Alexandria.", "No moments survive from a start with parallel spins.", "The band gap is direct, at the zone-boundary point k = (0.5, 1, 0). The valence bands are as high at the zone-boundary point k = (0, 1, 0), to within 0.01 eV. Here k is in the reciprocal axes of the conventional cell."], "on_the_method": {"known_error": "On compounds with a large volume per atom in our tests, it missed measured formation enthalpies by 0.06 eV per atom and volumes by 1.7% on average. Its competing phases and elements may have used any of our builds. Put on one zero, their energies agreed within 0.13 meV per atom in nine of ten, but about one magnetic run in fifty ended in another state."}}, "run_times": {"relaxation_and_ground_state": ["The learned potential PET-MAD, first guess at the structure, which DFT may not use (12 atoms): 14 s on 4 vCPUs (AMD EPYC).", "r²SCAN+rVV10 single point (12 atoms, 3×3×3 k-mesh, spin-polarised): 30 s on 4 vCPUs (Intel Xeon).", "r²SCAN+rVV10 relaxation, 2 runs (12 atoms): 9 s (96 k-points, 2 steps) and 14 s (3×3×3 k-mesh, 8 steps) on 16 vCPUs.", "r²SCAN+rVV10 single point with band energies, 2 runs (12 atoms, 36 k-points): 17 s (bands at 26 k-points) and 28 s (bands at 55 k-points) on 16 vCPUs (Intel Xeon).", "Together these used 21 vCPU-minutes."]}}